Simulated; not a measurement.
{"formula": "UCo", "space_group": "I2_13", "property": "optical response and colour of a metal", "method": {"name": "r²SCAN", "program": "dft", "known_error": "In our tests on 21 metals, its reflectance near 633 nm missed the measured one by 4 percentage points in the median, but by 19 to 28 in copper, TiN and AuAl₂, and in an earlier test by 38 in VN."}, "notes": ["The spectrum is that of independent particles, without local fields or spin–orbit coupling. The free electrons' damping isn't calculated, but taken as 0.1 eV. The transitions between bands are smeared by 0.1 eV, and their lifetimes, which would smooth peaks and dips, are left out.", "A reflectance is a flat surface's at normal incidence, and the colour is that of its mirror reflection in daylight. They and ε are means over polarisations. The film is free-standing and has that mean ε, and the sunlight is AM1.5G. The sphere is far smaller than the wavelength, and a value for a range is a mean over photon energy.", "The lowest plasmon is taken as the first energy at which ε₁ rises through zero with an ε₂ under 2, or under 5 if that zero is sharp. The strongest peak of energy loss can lie far higher. Over 8 eV ε₁ often grazes zero, so the plasmon can be many eV wide, and another zero could have counted. Its energy hasn't been tested against measurement.", "The remaining notes are on the crystal's structure and ground state.", "DFT can miss strong correlation in the 5f bands of uranium, so the real states at the Fermi level may be quite different."], "caution": "The crystal's structure or ground state is in some doubt; see the notes after the results.", "values": {"unscreened_plasma_energy_of_free_electrons_eV": 1.46, "lowest_plasmon_eV": 15.93, "interband_onset_eV": null, "reflectance_percent": {"450 nm": 63, "550 nm": 63, "633 nm": 64, "650 nm": 64}, "permittivity_at_633_nm": {"ε1": 5.4, "ε2": 45}, "interband_ε2": {"0.5 eV": 87, "0.75 eV": 68, "1 eV": 59, "1.25 eV": 54, "1.5 eV": 51, "2 eV": 44, "3 eV": 29, "5 eV": 13}, "colour_CIELAB": {"L*": 84, "a*": 0, "b*": 0, "C*": 1}, "sunlight_absorbed_by_an_opaque_piece_percent": 36, "daylight_through_a_10_nm_film_percent": 9, "absorption_of_a_small_sphere_in_water_um2_per_um3": {"400 to 700 nm": 7.3, "700 to 1350 nm": 2.4}, "mean_interband_ε2_from_800_to_2500_nm": 62}, "structure": {"cell": {"a": 6.258}, "sites": [["U", "8a", 0.0349, 0.0349, 0.0349], ["Co", "8a", 0.2968, 0.2968, 0.2968]], "relaxed_in": "r²SCAN", "starting_structure": "a measured one from the Crystallography Open Database"}, "ground_state": {"method": "r²SCAN", "program": "dft", "energy_above_hull_meV_per_atom": 0, "magnetic_order": "none"}, "notes_on_the_results": {"notes": ["With the transitions between bands, the lowest plasmon lies at 15.93 eV, where the mean ε₁ rises through zero and ε₂, with the free electrons' part, is 1.0.", "The mean ε₂ of the transitions between bands is already over 1 at 0.3 eV, the lowest energy that is looked at, so no onset is given. A clear window, in which it stays under 1 just above the plasmon, is looked for only where the plasmon lies under 5 eV.", "The absorption of a small sphere of it in water has no strong, clear peak between 0.5 and 5 eV, but rises to 42 μm² per μm³ by 5 eV. The sphere's plasmon needs ε₁ near −3.5 and a small ε₂.", "Correlation, which makes the electrons of a narrow f band heavier, is left out, so the real plasma energies are probably lower. r²SCAN misplaces the f levels of uranium, so the transitions from or to them are unreliable.", "The remaining notes are on the crystal's structure and ground state.", "Spin–orbit coupling takes the ground state's density of states at the Fermi level from 0.84 to 1.24 per eV per atom. So large a change may come from a sharp peak, and is then unreliable."]}, "run_times": {"this_property": ["r²SCAN single point with independent-particle optics (8 atoms, 8×8×8 k-mesh, 106 empty bands): 18 min on 4 vCPUs (AMD EPYC)."]}}